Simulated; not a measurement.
{"formula": "RbTl5Br6", "space_group": "C2/m", "property": "effective masses", "method": {"name": "r²SCAN+rVV10 without spin–orbit coupling or phonons, as the bare bands' conductivity masses, averaged over each edge's carriers at 300 K", "program": "The DFT code and BoltzTraP2 26.3.1", "known_error": "Without spin–orbit coupling, masses in compounds of Tl, Pb, Bi, Po or At can be far off, and in our tests on two lead chalcogenides were about four times the measured ones or more."}, "notes": ["A carrier's mass is the harmonic mean over directions.", "The distance to the next band is the least at one k-point, among the states within 0.1 eV of the edge.", "Spin–orbit coupling on its heavy atoms can change the masses markedly.", "Coordinates of k are in the reciprocal axes of the conventional cell.", "The remaining notes are on the crystal's structure and ground state.", "Without spin–orbit coupling, the gap in r²SCAN+rVV10 of a halide of Tl or Pb is typically about 10% too narrow.", "With spin–orbit coupling a gap in r²SCAN+rVV10 is usually too narrow, so it needn't be nearer the real one than the gap without."], "values": {"electron_mass_mₑ": 0.43, "electron_masses_by_direction_mₑ": {"at 15° from c": 0.39, "along b": 0.43, "at 15° from the normal to the bc plane": 0.47}, "electron_density_of_states_mass_mₑ": 0.69, "effective_density_of_conduction_states_at_300_K_per_cm3": 1.4e+19, "conduction_bottom_at": "zone-boundary point k = (0, 1, 0)", "distance_to_the_next_conduction_band_eV": 0.66, "hole_mass_mₑ": 0.77, "hole_masses_by_direction_mₑ": {"at 3° from [10−1]": 0.6, "at 3° from [101]": 0.71, "along b": 1.3}, "hole_density_of_states_mass_mₑ": 1.7, "effective_density_of_valence_states_at_300_K_per_cm3": 5.8e+19, "valence_top_at": "Γ", "distance_to_the_next_valence_band_eV": 0.2}, "structure": {"cell": {"a": 8.134, "b": 14.083, "c": 8.135, "beta": 109.46}, "sites": [["Rb", "2a", 0, 0, 0], ["Tl", "2d", 0, 0.5, 0.5], ["Tl", "4g", 0, 0.3326, 0], ["Tl", "4h", 0, 0.165, 0.5], ["Br", "4i", 0.2558, 0, 0.7509], ["Br", "8j", 0.2462, 0.331, 0.7466]], "relaxed_in": "r²SCAN+rVV10", "starting_structure": "a calculated one from the Alexandria database"}, "ground_state": {"method": "r²SCAN+rVV10", "program": "dft", "energy_above_hull_meV_per_atom": 30, "magnetic_order": "none"}, "notes_on_the_results": {"notes": ["The valence band comes within 0.02 eV of its top at the zone-boundary point k = (0, 1, 0) too."]}, "run_times": {"this_property": ["r²SCAN+rVV10 single point with band energies, 6 runs (12 atoms, 3×3×3 k-mesh): from 6 s (bands at 39 k-points) to 75 s (bands at 320 k-points) on 16 vCPUs, summing to 2.5 min.", "BoltzTraP2, band interpolation and Boltzmann transport (12 atoms, 4 bands, 559 irreducible k-points): 16 s on 4 vCPUs (AMD EPYC).", "Together these used 41 vCPU-minutes."]}}